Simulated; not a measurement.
{"formula": "Ba2PdPtCu6", "space_group": "R-3m", "property": "Bader charges", "method": {"name": "r²SCAN, with Bader's analysis of the density", "program": "our DFT code", "known_error": "In our tests on over 100 crystals, our DFT code's and VASP's mean charges of an element differed by 0.01 e in the median, and by about 0.3 e at most, in perchlorates, where our DFT code's match a calculation with all the electrons."}, "notes": ["A Bader charge is not an oxidation state: in a salt it's usually smaller, and in an alloy it also counts how the atoms share the space.", "Our own script averages the atoms' charges, and gives any maximum of the density on a bond between two like atoms of a non-metal or metalloid to those atoms.", "Electrons between the atoms, as in an electride, count as an atom's unless the density has a maximum there.", "The values leave out spin–orbit coupling."], "caution": "The crystal's structure or ground state is in some doubt; see the notes after the results.", "structure": {"cell": {"a": 6.534, "c": 16.319}, "sites": [["Ba", "6c", 0, 0, 0.3025], ["Pd", "3a", 0, 0, 0], ["Pt", "3b", 0, 0, 0.5], ["Cu", "18h", 0.1242, 0.8758, 0.1281]], "relaxed_in": "r²SCAN", "starting_structure": "a calculated one from the Alexandria database"}, "values": {"mean_charges_e": {"Ba": 1.3, "Pd": -0.74, "Pt": -1.1, "Cu": -0.13}, "mean_basin_volumes_Å3": {"Ba": 27.2, "Pd": 24.6, "Pt": 24.3, "Cu": 16.3}}, "ground_state": {"method": "r²SCAN", "program": "our DFT code", "energy_above_hull_meV_per_atom": 96, "magnetic_order": "none"}, "notes_on_the_results": {"notes": ["The remaining notes are on the crystal's structure and ground state.", "The crystal's relaxation began in space group R-3 with 10 atoms in the primitive cell, and ended within 0.03 Å of the higher symmetry of space group R-3m.", "Started from a learned potential's guess instead, DFT relaxes the crystal into another form, with space group R-3 and 19.40 Å³ per atom, which is 6 meV per atom lower, and which the energy above the hull doesn't count.", "The ground state's bands, in r²SCAN, touch or overlap only slightly, and that functional can close a real gap."]}, "run_times": {"this_property": ["Our DFT code, r²SCAN single point with Bader charges (10 atoms, 6×6×6 k-mesh): 41 s on 4 vCPUs (Intel Xeon)."]}}